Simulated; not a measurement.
{"formula": "Ru2Al3", "space_group": "I4/mmm", "property": "plasma frequency and Fermi velocity", "method": {"name": "r²SCAN", "program": "The DFT code and BoltzTraP2 26.3.1", "known_error": "In our tests on 28 metals, its plasma frequencies missed the measured ones by 13% in the median and were mostly too high, most of all in the magnets Fe and FeSn, at 1.7 and 2.6 times the measured."}, "notes": ["BoltzTraP2 interpolated the bands from 264 irreducible k-points. The sums over the Fermi surface are at 300 K, without spin–orbit coupling. The plasma frequency is Drude's, unscreened. All electrons are taken to have one mean free path λ, which isn't calculated. Correlations that make electrons heavier are left out."], "structure": {"cell": {"a": 3.077, "c": 14.282}, "sites": [["Ru", "4e", 0, 0, 0.3942], ["Al", "2a", 0, 0, 0], ["Al", "4e", 0, 0, 0.1939]], "relaxed_in": "r²SCAN", "starting_structure": "a calculated one from the Materials Project"}, "values": {"plasma_frequency_eV": 4.4, "rms_fermi_velocity_1e5_m_per_s": 6.54, "resistivity_times_mean_free_path_1e-16_ohm_m2": 16.9, "lowest_plasma_frequency_eV": 3.05, "highest_plasma_frequency_eV": 4.94, "resistivity_times_mean_free_path_along_best_axis_1e-16_ohm_m2": 13.8, "resistivity_times_mean_free_path_along_worst_axis_1e-16_ohm_m2": 31.5}, "ground_state": {"method": "r²SCAN", "program": "dft", "energy_above_hull_meV_per_atom": 0, "magnetic_order": "none"}, "notes_on_the_results": {"notes": ["The plasma frequency is 4.94 eV in the ab plane and 3.05 along c, with a root mean square of 4.40.", "The resistivity times λ is 13.8 × 10⁻¹⁶ Ω m² in the ab plane and 31.5 along c, with a harmonic mean of 16.9."]}, "run_times": {"this_property": ["r²SCAN single point with band energies, 3 runs (5 atoms, 675 k-points): from 3 s (bands at 108 k-points) to 8 s (bands at 264 k-points) on 4 vCPUs (AMD EPYC), summing to 18 s.", "BoltzTraP2, band interpolation and Boltzmann transport, 2 runs (5 atoms, 3 bands): 7 s (264 irreducible k-points) and 8 s (108 irreducible k-points) on 4 vCPUs (AMD EPYC).", "Together these used 2.2 vCPU-minutes."]}}